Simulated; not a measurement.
{"formula": "Ni12Al3Sb", "space_group": "P4/mmm", "property": "orbital make-up of the electronic states", "method": {"name": "r²SCAN, with Löwdin's projections of the states", "program": "our DFT code", "known_error": "In our tests on 61 crystals, our DFT code and VASP agreed within 0.05 eV on a centre and 1 point on a share nine times in ten, but another choice of orbitals often changes a share by 10 to 60% of itself, and typically moves a centre by 0.1 eV, or by 0.3 for an early metal's d and 0.7 for a metal's p."}, "notes": ["Our DFT code projects the states on free atoms' orbitals, made orthogonal by Löwdin's method, and our own script averages over energy, so counts and shares are approximate.", "A shell's centre is the mean energy of the middle 80% of its filled states, over all its element's atoms, and its marks are the means around their 10% and 90% points. Its count includes its share of the bonds, so a formally empty shell has one too.", "Energies are from the Fermi level, and states are counted down to −12 eV, or −17 for Al 3p, Sb 5s and Sb 5p. A shell may have gaps between its marks, so its centre is a mean and needn't be a level. Weight in a distant band can pull a mark far out, and the centre too.", "Densities of states are of both spins, and are converged to about 5%, except beside narrow peaks and in dips. Those at the Fermi level are averaged over about 0.1 eV, so beside a steep edge they take in its tail.", "The rest of the states lies in shells that aren't named, such as most elements' outer s, or in no orbital, as between the atoms. Most metals' empty p shells aren't projected on, so their neighbours' counts and shares take in part of that weight.", "These states are calculated without spin–orbit coupling, which would split Sb 5p."], "caution": "The crystal's structure or ground state is in some doubt; see the notes after the results.", "structure": {"cell": {"a": 3.577, "c": 14.207}, "sites": [["Ni", "1a", 0, 0, 0], ["Ni", "1b", 0, 0, 0.5], ["Ni", "2g", 0, 0, 0.2449], ["Ni", "4i", 0, 0.5, 0.1218], ["Ni", "4i", 0, 0.5, 0.3661], ["Al", "1c", 0.5, 0.5, 0], ["Al", "2h", 0.5, 0.5, 0.2426], ["Sb", "1d", 0.5, 0.5, 0.5]], "relaxed_in": "r²SCAN", "starting_structure": "a calculated one from the Alexandria database"}, "values": {"filled_shells": {"Ni 3d": {"electrons_per_atom": 8.9, "centre_eV": -2.06, "lower_mark_eV": -3.9, "upper_mark_eV": -0.8}, "Al 3p": {"electrons_per_atom": 2.4, "centre_eV": -4.34, "lower_mark_eV": -7.4, "upper_mark_eV": -1.8}, "Sb 5s": {"electrons_per_atom": 1.6, "centre_eV": -10.93, "lower_mark_eV": -12.9, "upper_mark_eV": -3.7}, "Sb 5p": {"electrons_per_atom": 3.5, "centre_eV": -5.52, "lower_mark_eV": -7.8, "upper_mark_eV": -2.4}}, "states_at_the_fermi_level_per_eV_per_atom": 0.52, "mean_states_per_eV_per_atom_in_ranges_from_the_fermi_level": {"−1.5 to 0 eV": 1.82, "−0.3 to 0 eV": 0.48, "0 to 0.3 eV": 0.55, "0 to 1.5 eV": 0.43}, "shares_at_the_fermi_level_percent": {"Ni 3d": 86, "Al 3p": 4, "Sb 5p": 2, "the rest": 7}, "states_at_the_fermi_level_per_eV_per_atom_of_its_element": {"Ni 3d": 0.6, "Al 3p": 0.13, "Sb 5s": 0.017, "Sb 5p": 0.14}}, "ground_state": {"method": "r²SCAN", "program": "our DFT code", "energy_above_hull_meV_per_atom": 7, "magnetic_order": "antiferromagnetic", "kind_of_order_is_decided_in_this_method": false}, "notes_on_the_results": {"notes": ["Within 1.5 eV of the Fermi level the density of states, per eV and atom and averaged over about 0.1 eV, is highest (3.19) at −1.35 eV. It stays above half of that from −1.83 to −0.68 eV, which reaches beyond those 1.5 eV. Within 1.5 eV of the Fermi level it is lowest (0.30) at the upper end of that range.", "The remaining notes are on the crystal's structure and ground state.", "The magnetic order is undecided, since the lowest states are too close to rank with confidence. DFT often gives a metal weak moments that the real one lacks, so this one's may not be real."]}, "run_times": {"this_property": ["Our DFT code, r²SCAN single point with density of states (32 atoms, 300 k-points, 972-point k-mesh for the density of states, spin-polarised): 4.6 min on 16 vCPUs (AMD EPYC)."]}}